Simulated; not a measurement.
{"formula": "InCrS3", "space_group": "Cmc2_1", "property": "one free layer's structure and bands, and the energy to peel it off the crystal", "method": {"name": "r²SCAN+rVV10, with HSE06 for the gap that is marked so", "program": "dft", "known_error": "Layers with moments or a Hubbard U are all but untested against measurement, and in our tests of r²SCAN+rVV10 on others its exfoliation energies lay within the wide scatter of measurements for three crystals and 35% under the one measurement for a fourth, the gaps of 11 monolayers were on average a fifth narrower than tunnelling spectra give on a substrate (which itself narrows them), and the ionisation energies of three dichalcogenides were within 0.15 eV of the usual values on a substrate, so that with the narrow gaps their affinities came out 0.4 to 0.6 eV too large, while wide-gap BN's ionisation energy was 1.5 eV too small. Those tests were all without HSE06."}, "notes": ["The gap is called direct or indirect in the zone of the layer's magnetic cell.", "X lies along the layer's a, and Y along its b.", "The layer is polar, so its ionisation energies and affinities are for its lower face and then its upper one, by the heights in its structure.", "The layer's values leave out spin–orbit coupling.", "The free layer keeps the order of spins that it has within the crystal, and no other was tried.", "The shortest contact between the crystal's layers is S–S.", "The layer was relaxed with about 14 Å of vacuum between its images, keeping its symmetry, and wasn't tested for distortions or unstable vibrations. Its cell is converged to about 0.3% by its stress, with any steps made between relaxations in fixed cells.", "The space group and the ground state are the bulk crystal's, as are the sizes of the errors in the later notes, though their warnings about the method hold for the layer too.", "The remaining notes are on the crystal's structure and ground state.", "Without a U, the gap in r²SCAN+rVV10 of a compound with moments on an open d shell can be several times too narrow.", "r²SCAN+rVV10 can choose the wrong magnetic order, or give one to a crystal that really has none."], "caution": "Some of these results are doubtful; see the notes after them.", "structure": {"free_layer": {"layer_group_in_its_standard_setting": "pm2_1n", "cell": {"a": 3.716, "b": 12.338, "gamma": 90.0}, "columns": ["element", "x", "y", "height_Å", "moment_within_its_sphere_μB"], "atoms": [["In", 0.0, 0.0297, -2.224, 0.0], ["In", 0.0, 0.5297, -2.224, 0.0], ["In", 0.5, 0.2797, 2.224, 0.0], ["In", 0.5, 0.7797, 2.224, 0.0], ["Cr", 0.5, 0.3013, -1.41, 2.78], ["Cr", 0.5, 0.8013, -1.41, -2.78], ["Cr", 0.0, 0.0513, 1.41, 2.79], ["Cr", 0.0, 0.5513, 1.41, -2.79], ["S", 0.5, 0.4305, -3.244, -0.04], ["S", 0.5, 0.9305, -3.244, 0.04], ["S", 0.0, 0.2225, -2.605, -0.08], ["S", 0.0, 0.7225, -2.605, 0.08], ["S", 0.0, 0.3987, -0.228, -0.03], ["S", 0.0, 0.8987, -0.228, 0.03], ["S", 0.5, 0.1487, 0.228, -0.06], ["S", 0.5, 0.6487, 0.228, 0.06], ["S", 0.5, 0.4725, 2.605, 0.08], ["S", 0.5, 0.9725, 2.605, -0.08], ["S", 0.0, 0.1805, 3.244, -0.03], ["S", 0.0, 0.6805, 3.244, 0.03]], "relaxed_in": "r²SCAN+rVV10"}, "bulk_crystal": {"cell": {"a": 3.737, "b": 17.846, "c": 6.153}, "sites": [["In", "4a", 0, 0.1178, 0], ["Cr", "4a", 0, 0.3276, 0.0499], ["S", "4a", 0, 0.1069, 0.3892], ["S", "4a", 0, 0.2337, 0.7544], ["S", "4a", 0, 0.435, 0.2948]], "relaxed_in": "r²SCAN+rVV10", "starting_structure": "a calculated one from the Alexandria database"}}, "values": {"exfoliation_energy_meV_per_Å2": 21.6, "exfoliation_energy_meV_per_atom": 50, "layer_band_gap_eV": 1.68, "layer_gap_is_direct": false, "layer_least_direct_gap_eV": 1.96, "layer_valence_top_at": "Γ", "layer_conduction_bottom_at": "X", "layer_band_gap_hse06_eV": 2.33, "layer_ionisation_energy_eV": [6.56, 6.58], "layer_electron_affinity_eV": [4.88, 4.91], "layer_step_in_vacuum_level_eV": 0.02, "layer_magnetic_order": "antiferromagnetic", "layer_thickness_between_outermost_nuclei_Å": 6.49, "layer_strain_when_freed_percent": {"least": -0.6, "greatest": 0.3}, "layer_spacing_in_the_crystal_Å": 8.92, "shortest_contact_between_layers_Å": 3.64}, "ground_state": {"method": "r²SCAN+rVV10", "program": "dft", "energy_above_hull_meV_per_atom": 69, "magnetic_order": "antiferromagnetic"}, "notes_on_the_results": {"notes": ["Where the edges lie is less sure than the gap, since other valleys may come close.", "In HSE06, by the DFT code, at the same positions and without spin–orbit coupling or a dipole correction, the layer's gap is 2.33 eV. The crystal's gap in HSE06 is 1.97 eV.", "The cell given is the layer's magnetic one, with 2 times the area of its chemical cell."]}, "run_times": {"this_property": ["r²SCAN+rVV10 single point, 8 runs (20 atoms, spin-polarised): from 10 s to 15 s (both of those: 12 k-points, cell with vacuum) on 16 vCPUs (AMD EPYC), summing to 99 s.", "r²SCAN+rVV10 relaxation in a fixed cell, 4 runs (20 atoms, 12 k-points, spin-polarised, cell with vacuum): from 17 s (4 steps) to 22 s (6 steps) on 16 vCPUs (AMD EPYC), summing to 78 s.", "r²SCAN+rVV10 single point with band energies, 2 runs (20 atoms, 12 k-points, spin-polarised, cell with vacuum): 42 s (bands at 30 k-points) and 44 s (bands at 52 k-points) on 16 vCPUs (AMD EPYC).", "HSE06 single point with band energies (20 atoms, 6 k-points, bands at 4 k-points, spin-polarised, cell with vacuum): 37 s on 32 vCPUs (AMD EPYC).", "HSE06 single point with band energies (20 atoms, 20 k-points, bands at 6 k-points, spin-polarised): 72 s on 16 vCPUs (AMD EPYC).", "Together these used 1.8 vCPU-hours."]}}